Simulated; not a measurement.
{"formula": "CeAgAs2", "space_group": "P4/nmm", "property": "a calculation that gave no result", "of": {"calculation": "magnetocrystalline anisotropy", "settings": {"functional": "r2SCAN", "self-consistent": false}}, "method": {"name": "magnetocrystalline anisotropy, for the crystal as relaxed in r²SCAN", "program": "dft"}, "notes": ["The remaining notes are on the crystal's structure and ground state.", "A measured crystal that otherwise matches it is reported with a distortion to a lower symmetry, which the calculated one lacks.", "A real form can lie above another if it is made at high pressure or temperature. DFT can also misrank two forms, as r²SCAN puts rutile above anatase, and hcp Co above bcc.", "r²SCAN leaves the 4f electron of trivalent Ce at the Fermi level, which can make an insulator a metal. A partly filled 4f shell has several states in r²SCAN, and a calculation can end in one that is up to 0.1 eV per atom above the lowest.", "r²SCAN can give a metal moments that are too large, or that the real one lacks, and can choose the wrong order."], "caution": "The crystal's structure or ground state is in some doubt; see the notes after the results.", "structure": {"origin_choice": 2, "cell": {"a": 4.055, "c": 10.549}, "sites": [["Ce", "2c", 0.25, 0.25, 0.2748], ["Ag", "2a", 0.75, 0.25, 0], ["As", "2b", 0.75, 0.25, 0.5], ["As", "2c", 0.25, 0.25, 0.8211]], "relaxed_in": "r²SCAN", "starting_structure": "a calculated one from the Materials Project"}, "ground_state": {"method": "r²SCAN", "program": "dft", "energy_above_hull_meV_per_atom": 6, "magnetic_order": "antiferromagnetic", "kind_of_order_is_decided_in_this_method": false}, "notes_on_the_results": {"notes": ["The anisotropy is not settled, since the spins' response to spin–orbit coupling could not be solved.", "The remaining notes are on the crystal's structure and ground state.", "The crystal lies 6 meV per atom above another structure of this formula, one from the Materials Project in space group Pmma.", "The magnetic order is undecided, since the states that were compared may fill their orbitals differently."]}, "run_times": {"this_calculation": ["r²SCAN single point with force-theorem magnetic anisotropy, stopped by an error (16 atoms, 128 k-points, spin-polarised): 1.9 min on 16 vCPUs (AMD EPYC)."]}}